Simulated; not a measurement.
{"formula": "CsNaBr2", "space_group": "P4/nmm", "property": "refractive index and optical absorption", "method": {"name": "r²SCAN+rVV10 by independent particles, moved to HSE06's gap, without excitons, local fields, phonons or spin–orbit coupling", "program": "dft", "known_error": "In our tests on 54 crystals with direct gaps over 1.2 eV, it missed the refractive index measured below the gap by 3% on average, while Abbe numbers were about a quarter too high, and absorption near the edge was often only half the measured."}, "notes": ["The onsets rest on HSE06's gap, which is too narrow in such halides, and leave out excitons, which lower a real edge and so take back part of that error. In our tests on five, that gap lay from 1.5 eV under the measured edge of absorption to 0.3 above it.", "The remaining notes are on the crystal's structure and ground state.", "The gap of a halide in r²SCAN+rVV10 is typically 25 to 35% too narrow, by our tests."], "caution": "Some of these results are doubtful; see the notes after them.", "structure": {"origin_choice": 2, "cell": {"a": 5.36, "c": 10.301}, "sites": [["Cs", "2c", 0.25, 0.25, 0.3033], ["Na", "2c", 0.25, 0.25, 0.9112], ["Br", "2a", 0.75, 0.25, 0], ["Br", "2c", 0.25, 0.25, 0.6454]], "relaxed_in": "r²SCAN+rVV10", "starting_structure": "a calculated one from the Alexandria database"}, "values": {"refractive_index_at_long_wavelengths": 1.64, "electronic_permittivity": 2.68, "refractive_index_at_589_nm": 1.66, "refractive_index_at_589_nm_by_polarisation": {"across c": 1.66, "along c": 1.67}, "birefringence_at_long_wavelengths": 0.005, "birefringence_at_589_nm": 0.005, "abbe_number": 36, "onset_of_direct_absorption_at_1_per_μm_eV": 5.45, "onset_above_band_gap_eV": 0.12, "onset_of_direct_absorption_at_10_per_μm_eV": 6.36, "direct_absorption_at_589_nm_per_μm": 0, "efficiency_of_an_ideal_solar_cell_0.5_μm_thick_by_direct_absorption_percent": 0.0}, "ground_state": {"method": "r²SCAN+rVV10", "program": "dft", "energy_above_hull_meV_per_atom": 55, "magnetic_order": "none"}, "notes_on_the_results": {"notes": ["Every transition is moved up by 0.59 eV, which makes the least direct gap 5.43 eV, as in HSE06. The band gap in HSE06 is 5.33 eV, and without phonons nothing is absorbed between the two.", "The transition across r²SCAN+rVV10's least direct gap, at Γ, is allowed: its Kane energy 2|p|²/m is 4.79 eV, as a mean over polarisations (7.2 across c and 0.00 along c). That is summed over the 2 transitions within about 0.03 eV of the lowest. Another strong transition lies only 0.15 eV higher, and isn't counted.", "Some polarisation reaches 1 per μm at 5.44 eV, and at 5.58 eV all of them do, a spread of 0.14 eV. By axis, it is first reached at 5.44 eV across c and 5.58 eV along c.", "Up to 12 eV, the mean ε₂, smoothed by 0.1 eV, has peaks of 4.2 at 7.7 eV and 2.6 at 10.6 eV.", "Spin–orbit coupling, which is left out, narrows the band gap by 0.09 eV, and may move the onsets by as much."]}, "run_times": {"this_property": ["HSE06 single point with band energies (8 atoms, 18 k-points, bands at 4 k-points): 9 s on 16 vCPUs (Intel Xeon).", "r²SCAN+rVV10 single point with independent-particle optics (8 atoms, 64 k-points, 83 bands, k·p interpolation between the k-points): 33 s on 4 vCPUs (Intel Xeon).", "r²SCAN+rVV10 single point with independent-particle optics (8 atoms, 64 k-points, 1 k-point for the optics, 27 empty bands): 16 s on 4 vCPUs (Intel Xeon).", "Together these used 5.7 vCPU-minutes."]}}